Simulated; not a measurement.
{"formula": "Ba6S5", "space_group": "C2/m", "property": "magnetic ground state among collinear orders", "method": {"name": "r²SCAN+rVV10", "program": "dft", "known_error": "On metals with no moment on V to Ni or in an f shell in our tests, it told rightly whether a magnet has a net moment or is an antiferromagnet in 4 of 7, gave moments to 7 of 18 that have no magnetic order, and made weak magnets' moments several times too large. Its competing phases and elements may have used any of our builds. Put on one zero, their energies agreed within 0.13 meV per atom in nine of ten, but about one magnetic run in fifty ended in another state."}, "caution": "Some of these results are doubtful; see the notes after them.", "values": {"magnetic_order": "ferromagnetic", "kind_of_order_is_decided_in_this_method": false, "net_moment_μB_per_formula_unit": 0.92, "magnetisation_T": 0.028, "spin_polarisation_at_fermi_level_percent": -17, "list_of_orders": [{"order": "parallel spins", "energy_meV_per_magnetic_atom": 0}, {"order": "no moments", "energy_meV_per_magnetic_atom": 13.5}]}, "structure": {"cell": {"a": 7.805, "b": 13.518, "c": 7.802, "beta": 109.51}, "sites": [["Ba", "4i", 0.2431, 0, 0.756], ["Ba", "8j", 0.244, 0.1712, 0.2459], ["S", "2a", 0, 0, 0], ["S", "4g", 0, 0.334, 0], ["S", "4h", 0, 0.1666, 0.5]], "relaxed_in": "r²SCAN+rVV10", "starting_structure": "a calculated one from the Alexandria database"}, "ground_state": {"method": "r²SCAN+rVV10", "program": "dft", "energy_above_hull_meV_per_atom": 29}, "notes_on_the_results": {"notes": ["By their coarse meshes of k-points, the list's energies can be several meV off.", "The polarisation is averaged over about 0.1 eV, and is negative since it favours the minority spin.", "The magnetic order is undecided, since a rougher run with opposed spins, which are slight within the atomic spheres, ended near or below parallel spins and wasn't followed up. The values are for the lowest of the other states. The moment lies between the atoms. DFT often gives a metal weak moments that the real one lacks, so this one's may not be real.", "No state is clearly lower than this one, of those found from seven collinear starts. The list's distances and energies, per magnetic atom, are from rougher runs with fewer k-points, on the structure relaxed from parallel spins. With the two compared states relaxed and with the full k-points, the best other state lies 11.9 meV per magnetic atom higher. Most of the moment lies outside the spheres of the atoms that count as magnetic, so these energies aren't couplings between those atoms' spins. One rougher run, whose opposed spins are slight within the atomic spheres, ended 1.0 meV per magnetic atom above parallel spins, and isn't counted among the other states. So parallel spins may lead by less or not at all. The atoms that count as magnetic here are all of the Ba and 3/5 of the S."]}}